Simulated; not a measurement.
{"fragment": "H2", "formula": "H2", "face": "γ-TiAl(110)", "about": "Part of a network of reactions for the thermal atomic layer deposition of TiAl on itself. The slab was cut from the crystal at rev-vdW-DF2's lattice (a = 2.808, c = 4.064 Å), and is 8.4 Å thick, with its lowest 57% of atoms held and Al outermost. Its indices are those of the usual four-atom cell, whose a is √2 times that one. In rev-vdW-DF2 it had the lowest surface energy, by only 1 to 3%, of 8 endings of 5 low-index faces that aren't polar, each in its smallest cell, at chemical potentials midway between those of the film's equilibria with its two neighbouring solids. In rev-vdW-DF2's tests of this slab with Cl, CO and an adatom, a finer k-mesh than the energies' moved an energy of adsorption by up to 0.02 eV (1.3%), a wider cell (where the site was the same) by 0.02 eV (1.4%), and more held layers by 0.09 eV (6.0%), where the percentages are of those energies' mean size. The film is taken to be this form of the crystal, though it may grow in another, or be amorphous. The clean slab has no moment in rev-vdW-DF2, but r²SCAN+rVV10 has a magnetic state that is 5 meV an atom lower, which isn't used.", "method": "Plane-wave PAW DFT. rev-vdW-DF2 made the structures and vibrations, from starts that learned potentials proposed, and r²SCAN+rVV10, optB88-vdW and RPBE are single points on those structures. optB88-vdW is close kin to rev-vdW-DF2, so their agreement shows little, and RPBE has no dispersion, so it binds large fragments too weakly. A star marks what is adsorbed. Each fragment is alone in its cell on a clean face, where a film that grows is crowded and rough. Energies are electronic, with no zero-point energy unless they say so. The slab is Al48Ti36, with its lowest 48 atoms held, in a cell of 1.37 nm² by 25 Å, with a dipole correction. Its k-mesh is 2×2 shifted for structures and 3×3 for energies, which are extrapolated from a Gaussian smearing of 0.2 eV. Each energy had a search for lower electronic states. rev-vdW-DF2's also tested for a magnet, and the other methods have spin only where it found one. Free molecules and solids were relaxed in rev-vdW-DF2 too, in cells and meshes of their own, and each method has one cutoff for them and the slab. Atoms count as bonded within 1.22 times the sum of their covalent radii plus 0.1 Å, and hollows of different stacking aren't told apart. Wavenumbers are with the slab held still, so by the reduced mass the stretch of a bond to one of its atoms is too low, by up to about half where that atom is much the lighter.", "search": "The learned potential PET-MAD relaxed 40 starts, which were made by bringing the free molecule down onto the face, so a form that lies behind a barrier isn't among them. It then tried 16 changes to the lowest. Another learned potential relaxed 48 more starts. DFT relaxed 5 of the proposed structures.", "known_errors": ["Against 9 binding energies of H, O and small molecules on Ru, Rh and Ir, derived from measurements, the mean absolute error was 0.33 eV (29% of the mean size) in rev-vdW-DF2, 0.49 (43%) in r²SCAN+rVV10, 0.33 (29%) in optB88-vdW and 0.29 (25%) in RPBE. In rev-vdW-DF2, all of them were too strong. RPBE's error is mostly that of NH₃ and two alkanes, which it binds too weakly or not at all. In rev-vdW-DF2, 7 differences between them of over 0.2 eV (0.61 on average) were 25% off, and 100% had the right sign. So rev-vdW-DF2 missed our pass mark (0.2 eV and 25%, with differences under 50% off and 85% right in sign). Trends between faces are barely tested. No measured case had a halogen, a precursor or a large ligand, or was on Mo or a compound.", "A random 75 early fragments were searched again, about three times as hard and from another seed. In rev-vdW-DF2 that found a state over 0.1 eV lower (3% of a mean formation energy) in 6 of them, by at most 0.8 eV. The larger ones among them had had about 50 to 65 starts on PET-MAD, where later ones have 112."], "adsorption_energy_eV": {"reaction": "H2(g) → H2*", "rev-vdW-DF2": -0.05, "r²SCAN+rVV10": -0.04, "optB88-vdW": -0.06, "RPBE": 0.0, "range": "0.06 eV, of values near zero (0.02 eV without RPBE)", "signs": "too near zero to tell"}, "desorption": {"about": "Whole, by detailed balance with an ideal gas, assuming that every collision sticks with no barrier, on 15 sites a nm². It may react sooner. The adsorbate's atoms vibrate harmonically on a rigid slab, with imaginary modes and those under 50 cm⁻¹ raised to that, which understates the entropy of what is loosely bound.", "°C": [200, 300, 400], "rev-vdW-DF2_zero_point_change_on_adsorbing_eV": 0.03, "free_energy_of_adsorption_at_10_Pa_eV": {"optB88-vdW": [0.64, 0.78, 0.91]}, "log10_rate_constant_per_s": {"optB88-vdW": [11.6, 11.5, 11.5]}, "unbound_at_this_structure_or_too_weakly_bound_for_a_rate_in": ["rev-vdW-DF2", "r²SCAN+rVV10", "RPBE"]}, "in_rev-vdW-DF2": {"bonded": "no bond to the slab", "bonds_to_the_slab_Å": "none, and the nearest contact is 3.78 Å", "own_bonds_Å": {"H1–H2": 0.75}, "bader_charge_e": -0.02, "bader_charges_e": {"H1": -0.01, "H2": -0.01}, "work_function_eV": {"clean": 4.29, "with_it": 4.29}, "largest_move_of_a_slab_atom_Å": 0.0, "wavenumbers_cm-1": "25i 74 102 162 178 4265", "structure_Å": "H1 0.00 0.00 2.96; H2 -0.01 0.03 3.71"}, "run_times": ["a search for a fragment's poses with the learned potential PET-MAD (86 atoms): 153 s on 16 vCPUs (Intel Xeon).", "relaxations with a learned potential, and not DFT (86 atoms): 3 s on one shared H100.", "rev-vdW-DF2 relaxation of a slab, 6 runs (84 to 86 atoms): 24 to 382 s each on 16 vCPUs (AMD EPYC, Intel Xeon).", "rev-vdW-DF2 single point on a slab, with a search for lower electronic states, 3 runs (84 to 86 atoms): 22 to 782 s each on 16 vCPUs (AMD EPYC, Intel Xeon).", "r²SCAN+rVV10 single point on a slab, with a search for lower electronic states, 2 runs (84 to 86 atoms): 85 to 164 s each on 16 vCPUs (AMD EPYC).", "optB88-vdW single point on a slab, with a search for lower electronic states, 2 runs (84 to 86 atoms): 35 to 85 s each on 16 vCPUs (AMD EPYC, Intel Xeon).", "RPBE single point on a slab, with a search for lower electronic states, 2 runs (84 to 86 atoms): 26 to 41 s each on 16 vCPUs (AMD EPYC).", "rev-vdW-DF2 force constants of an adsorbate by finite differences in the DFT code (86 atoms): 315 s on 16 vCPUs (AMD EPYC)."]}